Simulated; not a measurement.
{"formula": "Cs2Rb4BiSb", "space_group": "P-6m2", "property": "effective masses", "method": {"name": "r²SCAN+rVV10 without spin–orbit coupling or phonons, as the bare bands' conductivity masses, averaged over each edge's carriers at 300 K", "program": "The DFT code and BoltzTraP2 26.3.1", "known_error": "In our tests on two lead chalcogenides, of whose gaps spin–orbit coupling takes much, masses without it were about four times the measured ones or more."}, "notes": ["A carrier's mass is the harmonic mean over directions.", "The distance to the next band is the least at one k-point, among the states within 0.1 eV of the edge.", "The remaining notes are on the crystal's structure and ground state.", "Without spin–orbit coupling, the gap in r²SCAN+rVV10 of a compound of Pb, Bi or Po can be far wider than the real one, as it is in PbTe and Bi₂Te₃.", "With spin–orbit coupling a gap in r²SCAN+rVV10 is usually too narrow, so it needn't be nearer the real one than the gap without."], "caution": "Some of these results are doubtful; see the notes after them.", "structure": {"cell": {"a": 6.563, "c": 11.091}, "sites": [["Cs", "1a", 0, 0, 0], ["Cs", "1b", 0, 0, 0.5], ["Rb", "2h", "1/3", "2/3", 0.3351], ["Rb", "2i", "2/3", "1/3", 0.1688], ["Bi", "1c", "1/3", "2/3", 0], ["Sb", "1f", "2/3", "1/3", 0.5]], "relaxed_in": "r²SCAN+rVV10", "starting_structure": "a calculated one from the Open Quantum Materials Database"}, "values": {"electron_mass_mₑ": 0.15, "electron_masses_by_direction_mₑ": {"in the ab plane": 0.2, "along c": 0.1}, "electron_density_of_states_mass_mₑ": 0.15, "effective_density_of_conduction_states_at_300_K_per_cm3": 1.4e+18, "conduction_bottom_at": "Γ", "distance_to_the_next_conduction_band_eV": 1.99, "hole_mass_mₑ": 2.6, "hole_masses_by_direction_mₑ": {"in the ab plane": 2.7, "along c": 2.4}, "hole_density_of_states_mass_mₑ": 6.4, "effective_density_of_valence_states_at_300_K_per_cm3": 4e+20, "valence_top_at": "H", "distance_to_the_next_valence_band_eV": 0.04}, "ground_state": {"method": "r²SCAN+rVV10", "program": "dft", "energy_above_hull_meV_per_atom": 63, "magnetic_order": "none"}, "notes_on_the_results": {"notes": ["Spin–orbit coupling, which is left out, takes much of HSE06's gap, so the real masses may be far from these, and even several times lighter.", "Spin–orbit coupling may invert these bands, which would make these masses false.", "The remaining notes are on the crystal's structure and ground state.", "Spin–orbit coupling takes the ground state's density of states at the Fermi level from 0.00 to 0.26 per eV per atom."]}, "run_times": {"this_property": ["r²SCAN+rVV10 single point with band energies, 2 runs (8 atoms, 75 k-points): 27 s (bands at 24 k-points) and 27 s (bands at 30 k-points) on 4 vCPUs (Intel Xeon).", "r²SCAN+rVV10 single point with band energies, 4 runs (8 atoms, 75 k-points): from 16 s (bands at 130 k-points) to 71 s (bands at 320 k-points) on 16 vCPUs (Intel Xeon), summing to 2.5 min.", "BoltzTraP2, band interpolation and Boltzmann transport (8 atoms, 6 bands, 229 irreducible k-points): 16 s on 4 vCPUs (AMD EPYC).", "Together these used 45 vCPU-minutes."]}}